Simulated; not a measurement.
{"formula": "BaDy2PdO5", "space_group": "P4/mbm", "property": "point defect", "of": {"defect": "Pd on Ba's site"}, "method": {"name": "HSE06 supercell at one k-point, with the atoms held where r²SCAN left them after a search in PBEsol, and corrected for its size", "program": "VASP 6.6.1, with our DFT code for the band gap and the permittivities, and pydefect 0.10.1 for the correction"}, "notes": ["An electron that might trap itself beside it wasn't sought.", "The remaining notes are on the crystal's structure and ground state.", "Dy is calculated as trivalent, with its 4f electrons held in the core, so their moment and levels are left out. Its PAW file is pslibrary's, regenerated with an added f projector that was set by agreement with VASP.", "The gap in r²SCAN is usually too narrow, but the 4f levels that are left out, above all Pr's and Tb's, can really lie inside a wide gap, and make the real one narrower still."], "caution": "Some of these results are doubtful; see the notes after them.", "values": {"stable_charges": null, "transition_levels": null}, "structure": {"cell": {"a": 6.512, "c": 5.855}, "sites": [["Ba", "2a", 0, 0, 0], ["Dy", "4h", 0.1731, 0.6731, 0.5], ["Pd", "2d", 0, 0.5, 0], ["O", "2b", 0, 0, 0.5], ["O", "8k", 0.3591, 0.8591, 0.259]], "relaxed_in": "r²SCAN", "starting_structure": "a measured one from the Crystallography Open Database"}, "ground_state": {"method": "r²SCAN", "program": "our DFT code", "energy_above_hull_meV_per_atom": 0, "magnetic_order_without_4f_moments": "none"}, "notes_on_the_results": {"notes": ["Charges from +2 to −2 were calculated, in a supercell of 72 atoms whose images lie 10.9 Å apart. There, at one mean-value k-point, away from Γ, VASP relaxed 24 defect structures with PBEsol, and then, with r²SCAN, the best at each charge that the defect held. A relaxation stops, often at its first step in the second functional, once it is predicted to gain under 4 meV more in the first or 8 meV in the second, and that gain is counted. One that runs out of steps may have up to 50 meV left. The size correction (after Kumagai and Oba) uses a static permittivity of 23.", "VASP then ran HSE06 on six of the defect's structures and on the perfect cell, with the atoms held. Those are the states that were stable in r²SCAN or might become so, with any other spin that lay lowest in PBEsol but that neither of the two could hold, and the hybrid hasn't tested any other charge. The valence-band top is the perfect cell's highest level, moved by r²SCAN's step from its k-point to the true top, and the gap of 3.9 eV is HSE06's by our DFT code. The 4f electrons of Dy are held in the core, so any band edge, level or trapping that they would bring is left out.", "Its levels in HSE06 aren't settled, since the study in r²SCAN, with self-interaction taken out, traps a hole on it, and the hybrid binds it less than that study does, and by under 0.6 eV if at all, on a structure from that study.", "Counting from the valence-band top, the study from r²SCAN's energies, in the same gap, has (+1/0) at 0.73 eV; (0/−1) at 1.27 eV; (−1/−2) at 2.71 eV.", "These further numbers aren't settled. By HSE06's own states, at +2, +1, 0, −1 and −2, the metastable (+1/0) lies 0.09 eV above the valence-band top, (+2/0) lies 0.39 eV above the valence-band top, (0/−1) lies 1.07 eV above the valence-band top and (−1/−2) lies 1.07 eV below the conduction-band bottom. At a charge of +1 another structure lies 0.13 eV lower, but there a carrier has a wide orbital, which in so small a cell gains too much by exchange with itself."], "on_the_method": {"known_error": "This sort of defect wasn't checked systematically, but donors' levels deeper than 0.1 eV were 0.3 eV from measured ones on average, and anion vacancies' 0.5 eV."}}, "run_times": {"this_property": ["Our DFT code, r²SCAN single point (18 atoms, 36 k-points): 13 s on 4 vCPUs (Intel Xeon).", "Our DFT code, HSE06 single point with band energies (18 atoms, 36 k-points, bands at 6 k-points): 2.6 min on 16 vCPUs (Intel Xeon).", "Our DFT code, r²SCAN single point with band energies (18 atoms, 5×5×5 k-mesh, bands at 4 k-points): 21 s on 4 vCPUs (Intel Xeon).", "Our DFT code, r²SCAN DFPT Γ-point phonons, permittivity and Born charges with their ground state (18 atoms, 54 k-points, 96-point k-mesh for the field's response in a reduced basis): 4.4 min on 16 vCPUs (AMD EPYC).", "pydefect, finite-size charge corrections, 36 runs: 2 to 4 s each on 4 vCPUs, summing to 93 s.", "Its runs, timed or not, include those on the perfect crystal, and the semilocal search for the defect's structures."]}}